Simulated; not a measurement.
{"what": "The passage of one Ta atom through monolayer h-BN with a Stone–Wales defect.", "series": ["Metals through monolayer h-BN with a Stone–Wales defect (the metal changes)", "Ta through openings in monolayer h-BN (the opening changes)", "Ta through sheets with a Stone–Wales defect (the sheet changes)"], "method": "Plane-wave PAW DFT in our DFT code, with a smooth cutoff about 510 eV, Gaussian smearing of 0.01 eV, a dipole correction and a search for lower electronic states at each minimum and top. Structures, and every value that names no other method, are from r²SCAN+rVV10 on Γ alone, at its own lattice constant. The values of HSE06+rVV10, rev-vdW-DF2, RPBE are single points at those structures, and not their own minima or saddles. HSE06's rVV10 has our DFT code's own fitted damping. RPBE has no dispersion. The periodic cell is neutral, with one guest, and the sheet free-standing, with no substrate, metal film or field. Energies are static, with no zero-point or thermal terms, and with collinear spin and no spin–orbit coupling.", "search": "The learned potential PET-MAD-S 1.6 proposed the structures: it dropped the atom on up to ten spots of each face (or of one, where they're alike) and put it at 16 random places in the sheet, all within 2.5 Å of the defect's middle, and relaxed 14 ways through, of which 3 had their minima relaxed in DFT. The minima and tops given here were then relaxed in r²SCAN+rVV10, with every atom free and the cell fixed, the tops by a climbing elastic band. The atom was also dropped into the widest channel in r²SCAN+rVV10 itself. The path is the lowest over all those hops, which may be joined through copies by symmetry. Hops that looked far lower than the highest weren't climbed. No path was tried on which the atom stays behind in place of one of the sheet's, so a lower route may exist.", "lab_check": "The barriers are unchecked, as we found no measured one for a metal's passage through a known opening. Against related measurements, mostly on supported sheets or bulk crystals, r²SCAN+rVV10 missed two of our marks. Taking a top under the free atom's energy plus 0.3 eV as passable, it gave 4 of 5 reported outcomes (3 of them inferred with DFT's help), but not the only one that was blocked, Au at bilayer silica. For K on graphene it gave a binding 46% (0.46 eV) stronger, and a height just over 7% lower, than those on graphite, against marks of 25% and 7%. It met our marks on 6 bond lengths in graphene's holes (1.2% off on average; 4 are EXAFS fits of N-doped carbon powders) and on adatoms' sites and magnetism (5 of 6 right, but not Co's site).", "known_errors": "The search can miss a lower path or minimum. A second one, with other random starts and twice the effort, moved 5 of 58 random cases' barriers by over 0.1 eV: one down by 0.4 eV (53%), and four up by 8 to 14%. Another learned potential led DFT to a barrier over 0.1 eV lower in 2 of 27 (by 4 to 5%), and to such a deeper minimum in 1 of 28 (by 7% of its binding). Cells about twice as large moved 10 barriers by 0.05 eV on average (1.5% of their mean, but 45% of the smallest), and their binding energies by up to 7%, though the cases that depend most on the k-mesh weren't among them. In 4 cases VASP, on the same structures, differed by up to 0.02 eV in the barrier (at most 8%) and up to 0.13 eV in the binding energy (29% of that one).", "definitions": "A minimum counts if the guest has pulled none of the sheet's atoms from its place and lies within 3.3 Å of the defect's axis, or else only where no other was found. A landing is the lowest such one that an atom dropped from that side relaxed into, which can lie within the sheet, or at which the proposed paths stopped at over 0.5 Å from the middle on that side, if the way from there has the same top. A barrier is the path's top over that landing, so it leaves out the energy to get away again afterwards. The binding energy is the free atom's and the empty sheet's, less that of the deepest minimum that counts, which needn't lie on the path. A height is over the sheet's middle plane, as that lies about the atom. The solid metal is bcc Ta.", "doubts": ["Some of these results are doubtful; see the notes after them."], "empty_sheet": {"cell": "B36N36", "unstrained_lattice_constant_A": 2.499, "faces_are_alike": false, "widest_straight_channel_radius_to_the_nuclei_A": 1.52, "buckling_A": 1.64, "cell_moment_muB": {"r²SCAN+rVV10": 0.0, "HSE06+rVV10": 0.0, "rev-vdW-DF2": 0.0, "RPBE": 0.0}, "highest_filled_and_lowest_empty_level_from_the_upper_vacuum_eV": {"r²SCAN+rVV10": [-5.66, -1.74], "HSE06+rVV10": [-6.22, -1.52]}, "about": "This is the lowest form that was found from starts near the plain cut. One whose atoms have hopped to other sites could be lower.", "largest_move_as_the_opening_relaxed_A": 0.89}, "free_atom_moment_muB": {"r²SCAN+rVV10": 3.0, "HSE06+rVV10": 3.0, "rev-vdW-DF2": 3.0, "RPBE": 3.0}, "outcome": "In the atom's deepest minimum the rotated bond has turned back, so the defect is gone, which gains the sheet alone 7.2 eV in r²SCAN+rVV10. The lowest path that was found goes by way of that healed sheet, so its top is no barrier for passing through the defect, and neither that nor a binding energy is given.", "landing_from_above": {"height_A": 1.75, "nearest_neighbours_A": {"N": [2.19, 2.34, 2.39], "B": [2.25, 2.38, 2.46]}, "guest_hirshfeld_moment_muB": 2.56, "guest_bader_charge_e": 0.76, "largest_move_of_a_sheet_atom_A": 0.4, "cell_moment_muB": {"r²SCAN+rVV10": 3.0, "HSE06+rVV10": 3.0, "rev-vdW-DF2": 3.0, "RPBE": 3.0}, "highest_filled_and_lowest_empty_level_from_the_upper_vacuum_eV": {"r²SCAN+rVV10": [-3.8, -2.66], "HSE06+rVV10": [-4.11, -2.37]}}, "landing_from_below": {"height_A": -1.75, "nearest_neighbours_A": {"N": [2.19, 2.34, 2.39], "B": [2.25, 2.38, 2.46]}, "guest_hirshfeld_moment_muB": 2.56, "guest_bader_charge_e": 0.76, "largest_move_of_a_sheet_atom_A": 1.51, "cell_moment_muB": {"r²SCAN+rVV10": 3.0, "HSE06+rVV10": 3.0, "rev-vdW-DF2": 3.0, "RPBE": 3.0}, "highest_filled_and_lowest_empty_level_from_the_upper_vacuum_eV": {"r²SCAN+rVV10": [-3.7, -2.56], "HSE06+rVV10": [-4.02, -2.28]}}, "deepest_minimum": {"height_A": 2.29, "nearest_neighbours_A": {"N": [2.29], "B": [2.7, 2.71, 2.71]}, "guest_hirshfeld_moment_muB": 4.18, "guest_bader_charge_e": 0.28, "sheet_bonds_opened": ["B–B from 1.69 to 2.53 Å", "N–N from 1.45 to 2.51 Å"], "sheet_bonds_made": ["B–N from 2.47 to 1.44 Å", "B–N from 2.64 to 1.46 Å"], "largest_move_of_a_sheet_atom_A": 1.04, "cell_moment_muB": {"r²SCAN+rVV10": 5.0, "HSE06+rVV10": 5.0, "rev-vdW-DF2": 3.0, "RPBE": 5.0}, "highest_filled_and_lowest_empty_level_from_the_upper_vacuum_eV": {"r²SCAN+rVV10": [-3.35, -2.1], "HSE06+rVV10": [-3.83, -2.11]}}, "top_of_the_path": {"height_A": 1.77, "nearest_neighbours_A": {"N": [2.15, 2.29, 2.48], "B": [2.23, 2.37, 2.55, 2.57]}, "guest_hirshfeld_moment_muB": 0.93, "guest_bader_charge_e": 0.79, "largest_move_of_a_sheet_atom_A": 0.73, "cell_moment_muB": {"r²SCAN+rVV10": 1.0, "HSE06+rVV10": 1.0, "rev-vdW-DF2": 1.0, "RPBE": 1.0}, "highest_filled_and_lowest_empty_level_from_the_upper_vacuum_eV": {"r²SCAN+rVV10": [-4.12, -3.1], "HSE06+rVV10": [-4.2, -2.59]}, "energy_of_bending_the_sheet_alone_eV": 1.37}, "path": {"about": "From above to below, in r²SCAN+rVV10. Energies count from the landing from above, and the images' include the smearing's entropy.", "steps": [{"minimum_eV": 0.0, "height_A": 1.75, "nearest_neighbours_A": {"N": [2.19, 2.34, 2.39], "B": [2.25, 2.38, 2.46]}}, {"hop": "climbed", "top_eV": 0.25, "images_height_A": [1.75, 1.75, 1.77, 1.43, 0.99, 0.83], "images_eV": [0.0, 0.04, 0.25, -1.33, -3.32, -3.61], "images_cell_moment_muB": [3.0, 3.0, 1.0, 1.0, 1.0, 1.0]}, {"minimum_eV": -3.61, "height_A": 0.83, "nearest_neighbours_A": {"N": [1.95, 2.02, 2.22, 2.6], "B": [2.34, 2.35, 2.47, 2.63]}}, {"hop": "climbed", "top_eV": -2.23, "images_height_A": [0.83, 1.03, 1.21, 1.62, 1.84, 1.4, 0.56, 0.12, -0.2], "images_eV": [-3.61, -2.9, -2.23, -2.54, -2.75, -2.55, -3.97, -4.13, -4.2], "images_cell_moment_muB": [1.0, 1.0, 1.0, 1.0, 3.0, 1.0, 1.0, 1.0, 1.0], "its_dips_relaxed": [{"minimum_eV": -5.96, "height_A": 2.29, "nearest_neighbours_A": {"N": [2.29], "B": [2.7, 2.71, 2.71]}}]}, {"minimum_eV": -4.2, "height_A": -0.2, "nearest_neighbours_A": {"N": [1.95, 1.97, 2.19], "B": [2.18, 2.34, 2.51]}}, {"hop": "climbed", "top_eV": -1.95, "images_height_A": [-0.2, 0.14, 0.6, 1.14, 1.48, 1.16, 1.11, 1.34, 1.28], "images_eV": [-4.2, -4.12, -3.96, -3.24, -2.44, -1.95, -3.08, -4.19, -4.56], "images_cell_moment_muB": [1.0, 1.0, 1.0, 1.0, 1.0, 1.0, 1.0, 1.0, 1.0]}, {"minimum_eV": -4.56, "height_A": 1.28, "nearest_neighbours_A": {"N": [1.97, 1.97, 2.06], "B": [2.1]}}, {"hop": "climbed", "top_eV": -2.7, "images_height_A": [1.28, 1.3, 1.16, 0.64, -0.24, -0.8, -0.63, -0.64, -1.29], "images_eV": [-4.56, -4.05, -3.14, -2.85, -2.7, -3.1, -4.42, -4.49, -4.0], "images_cell_moment_muB": [1.0, 1.0, 1.0, 1.0, 1.0, 1.0, 3.0, 3.0, 1.0], "its_dips_relaxed": [{"minimum_eV": -4.59, "height_A": 0.17, "nearest_neighbours_A": {"N": [1.94, 1.94, 1.94], "B": [2.14]}}]}, {"minimum_eV": -4.0, "height_A": -1.29, "nearest_neighbours_A": {"N": [1.94, 1.94, 2.18], "B": [2.08]}}, {"hop": "not climbed, as it looked far lower than the highest"}, {"minimum_eV": -5.96, "height_A": -2.29, "nearest_neighbours_A": {"N": [2.29], "B": [2.7, 2.7, 2.7]}}, {"hop": "climbed", "top_eV": -1.85, "images_height_A": [-2.29, -1.99, -1.76, -1.53, -1.7, -0.85, 0.39, -1.14, -1.79], "images_eV": [-5.96, -5.86, -3.29, -3.82, -1.85, -3.21, -3.91, -3.22, -2.18], "images_cell_moment_muB": [5.0, 3.0, 3.0, 1.0, 1.0, 1.0, 1.0, 1.0, 3.0], "its_dips_relaxed": [{"minimum_eV": -4.09, "height_A": -1.52, "nearest_neighbours_A": {"B": [1.97, 2.66, 2.66], "N": [1.97, 1.97]}}, {"minimum_eV": -4.2, "height_A": 0.21, "nearest_neighbours_A": {"N": [1.95, 1.97, 2.19], "B": [2.18, 2.34, 2.51]}}]}, {"minimum_eV": -2.18, "height_A": -1.79, "nearest_neighbours_A": {"N": [1.99, 2.21], "B": [2.19, 2.45]}}, {"hop": "climbed", "top_eV": 0.24, "images_height_A": [-1.79, -1.76, -1.64, -1.5, -1.6, -1.75, -1.76, -1.74, -1.75], "images_eV": [-2.18, -2.13, -1.92, -1.08, 0.15, 0.24, 0.08, 0.01, 0.0], "images_cell_moment_muB": [3.0, 3.0, 3.0, 1.0, 1.0, 1.0, 3.0, 3.0, 3.0]}, {"minimum_eV": 0.0, "height_A": -1.75, "nearest_neighbours_A": {"N": [2.19, 2.34, 2.39], "B": [2.25, 2.38, 2.46]}}], "crosses_this_far_from_the_axis_A": 0.4, "higher_paths_tops_eV": [1.1, 1.18]}, "structures": {"about": "Cartesian positions in Å, from r²SCAN+rVV10, of the guest and of 24 of the sheet's atoms about its way.", "cell": [[14.996, 0.0, 0.0], [-7.498, 12.987, 0.0], [0.0, 0.0, 14.0]], "empty": ["B -0.38 -0.44 -0.41", "N 0.29 0.62 0.12", "B -1.72 2.45 0.18", "N -0.36 1.90 0.38", "N -1.79 3.93 0.28", "B 1.82 -3.98 -0.34", "B 0.43 -1.92 -0.59", "N 1.75 -2.51 -0.36", "B 1.76 0.66 0.34", "N 2.94 -0.26 0.14", "B 0.75 2.72 0.72", "N 1.98 1.99 0.79", "N 0.67 4.13 0.76", "B 2.96 -1.73 -0.09", "B 4.28 0.40 0.23", "B 3.22 2.64 0.67", "N -4.33 -0.40 -0.32", "N -3.21 -2.63 -0.62", "B -3.01 0.27 -0.32", "N -1.82 -0.55 -0.58", "N -2.97 1.72 -0.06", "B -0.67 -4.13 -0.63", "B -1.95 -1.98 -0.74", "N -0.71 -2.74 -0.86"], "landing_from_above": ["Ta -0.64 -1.21 1.27", "B -0.27 -0.37 -0.78", "N 0.24 0.52 0.26", "B -1.73 2.44 0.19", "N -0.39 1.85 0.44", "N -1.80 3.92 0.27", "B 1.83 -3.96 -0.31", "B 0.48 -1.83 -0.74", "N 1.78 -2.49 -0.42", "B 1.77 0.61 0.37", "N 2.95 -0.27 0.14", "B 0.73 2.69 0.68", "N 1.97 1.97 0.72", "N 0.67 4.10 0.68", "B 2.99 -1.74 -0.12", "B 4.29 0.40 0.21", "B 3.22 2.62 0.59", "N -4.33 -0.40 -0.33", "N -3.22 -2.63 -0.58", "B -3.02 0.28 -0.35", "N -1.81 -0.52 -0.64", "N -2.98 1.72 -0.08", "B -0.66 -4.10 -0.43", "B -1.98 -1.96 -0.65", "N -0.71 -2.68 -0.61"], "landing_from_below": ["Ta -0.64 -1.21 -1.27", "B -0.27 -0.37 0.78", "N 0.24 0.52 -0.27", "B -1.73 2.43 -0.19", "N -0.39 1.85 -0.45", "N -1.80 3.92 -0.27", "B 1.83 -3.96 0.31", "B 0.48 -1.83 0.74", "N 1.78 -2.49 0.42", "B 1.77 0.61 -0.37", "N 2.95 -0.27 -0.14", "B 0.73 2.69 -0.68", "N 1.97 1.97 -0.72", "N 0.67 4.10 -0.67", "B 2.99 -1.74 0.12", "B 4.29 0.40 -0.21", "B 3.22 2.62 -0.59", "N -4.33 -0.40 0.33", "N -3.22 -2.63 0.58", "B -3.02 0.28 0.35", "N -1.81 -0.52 0.64", "N -2.98 1.72 0.08", "B -0.66 -4.10 0.43", "B -1.98 -1.96 0.66", "N -0.71 -2.68 0.61"], "deepest_minimum": ["Ta 0.62 -0.36 2.35", "B -0.64 0.37 0.07", "N 0.62 -0.36 0.05", "B -1.88 2.53 0.01", "N -0.63 1.81 0.02", "N -1.88 3.97 -0.01", "B 1.88 -3.97 0.01", "B 0.62 -1.82 0.07", "N 1.88 -2.53 0.02", "B 1.89 0.37 0.07", "N 3.13 -0.36 0.02", "B 0.62 2.53 0.01", "N 1.88 1.81 0.02", "N 0.62 3.97 -0.01", "B 3.13 -1.81 0.01", "B 4.38 0.36 0.01", "B 3.13 2.53 0.01", "N -4.38 -0.36 -0.01", "N -3.13 -2.53 -0.01", "B -3.13 0.36 0.01", "N -1.88 -0.36 0.02", "N -3.13 1.80 0.01", "B -0.63 -3.97 0.01", "B -1.88 -1.81 0.01", "N -0.63 -2.53 0.02"], "top_of_the_path": ["Ta -0.32 -0.56 1.14", "B -0.36 -0.47 -1.10", "N 0.30 0.67 -0.51", "B -1.74 2.46 -0.17", "N -0.36 1.88 -0.06", "N -1.80 3.92 0.02", "B 1.84 -3.96 -0.28", "B 0.44 -1.88 -0.68", "N 1.79 -2.52 -0.52", "B 1.74 0.57 0.09", "N 2.97 -0.28 -0.18", "B 0.74 2.67 0.43", "N 1.94 1.92 0.55", "N 0.64 4.07 0.57", "B 3.00 -1.74 -0.35", "B 4.28 0.39 -0.02", "B 3.19 2.58 0.50", "N -4.33 -0.40 -0.28", "N -3.19 -2.60 0.00", "B -3.04 0.28 -0.42", "N -1.81 -0.56 -0.60", "N -3.00 1.74 -0.34", "B -0.64 -4.06 0.05", "B -1.96 -1.96 -0.23", "N -0.70 -2.65 -0.15"]}, "notes_on_the_results": {"doubts": ["The program couldn't confirm that the top is a first-order saddle."]}, "run_times": ["relaxation with r²SCAN+rVV10 in our DFT code (2 atoms): 4 s on 8 vCPUs (AMD EPYC).", "starting structures, relaxed by the learned potential PET-MAD-S 1.6 (72 atoms): 128 s on 4 vCPUs (AMD EPYC).", "r²SCAN+rVV10 relaxations in our DFT code, with searches for lower electronic states, 34 runs (72 to 73 atoms): 30 to 1,539 s each on 16 vCPUs (AMD EPYC, AMD EPYC 9755, Intel Xeon).", "a search for resting places and paths, by the learned potential PET-MAD-S 1.6 (73 atoms): 1,887 s on 8 vCPUs (Intel Xeon).", "r²SCAN+rVV10 climbing elastic band in our DFT code, with a search for lower electronic states at its top, 19 runs (73 atoms): 684 to 5,958 s each on 16 vCPUs (AMD EPYC, Intel Xeon).", "single points in our DFT code, with searches for lower electronic states, by r²SCAN+rVV10, rev-vdW-DF2, RPBE, 6 runs (1 to 73 atoms): 46 to 601 s each on 16 vCPUs (AMD EPYC, Intel Xeon).", "HSE06+rVV10 single point in our DFT code, started from r²SCAN+rVV10's, with searches for lower electronic states, 4 runs (73 atoms): 27 to 57 s each on one H100.", "single points in our DFT code, with searches for lower electronic states, by r²SCAN+rVV10 (72 atoms): 61 s on 16 vCPUs (Intel Xeon).", "HSE06+rVV10 single point in our DFT code, started from r²SCAN+rVV10's, with searches for lower electronic states, 2 runs (1 to 72 atoms): 19 to 21 s each on one H200.", "r²SCAN+rVV10 relaxation of the solid metal in our DFT code (1 atoms): 22 s on 8 vCPUs (AMD EPYC)."]}